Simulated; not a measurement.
{"formula": "Ca8Rh2Sn", "space_group": "C2/m", "property": "optical response and colour of a metal", "method": {"name": "r²SCAN", "program": "dft", "known_error": "In our tests on 21 metals, its reflectance near 633 nm missed the measured one by 4 percentage points in the median, but by 19 to 28 in copper, TiN and AuAl₂, and in an earlier test by 38 in VN."}, "notes": ["The spectrum is that of independent particles, without local fields or spin–orbit coupling. The free electrons' damping isn't calculated, but taken as 0.1 eV. The transitions between bands are smeared by 0.1 eV, and their lifetimes, which would smooth peaks and dips, are left out.", "A reflectance is a flat surface's at normal incidence, and the colour is that of its mirror reflection in daylight. They and ε are means over polarisations. The film is free-standing and has that mean ε, and the sunlight is AM1.5G. The sphere is far smaller than the wavelength, and a value for a range is a mean over photon energy. The dip is the lowest clear local minimum from 390 to 750 nm, and its place is only rough.", "The lowest plasmon is taken as the first energy at which ε₁ rises through zero with an ε₂ under 2, or under 5 if that zero is sharp. The strongest peak of energy loss can lie far higher. Over 8 eV ε₁ often grazes zero, so the plasmon can be many eV wide, and another zero could have counted. Its energy hasn't been tested against measurement."], "structure": {"cell": {"a": 9.113, "b": 13.453, "c": 5.526, "beta": 103.36}, "sites": [["Ca", "4g", 0, 0.2454, 0], ["Ca", "4i", 0.3791, 0, 0.2015], ["Ca", "8j", 0.1931, 0.1345, 0.5765], ["Rh", "4h", 0, 0.3178, 0.5], ["Sn", "2a", 0, 0, 0]], "relaxed_in": "r²SCAN", "starting_structure": "a calculated one from the Alexandria database"}, "values": {"unscreened_plasma_energy_of_free_electrons_eV": 2.2, "least_unscreened_plasma_energy_over_polarisations_eV": 1.9, "polarisation_of_plasmon_and_onset": "in the direction in which the crystal conducts best", "lowest_plasmon_eV": 9.67, "interband_onset_eV": null, "reflectance_percent": {"450 nm": 42, "550 nm": 49, "633 nm": 53, "650 nm": 53}, "permittivity_at_633_nm": {"ε1": -2.8, "ε2": 14}, "dip_in_reflectance": {"wavelength_nm": 460, "reflectance_percent": 42}, "interband_ε2": {"0.5 eV": 48, "0.75 eV": 28, "1 eV": 19, "1.25 eV": 23, "1.5 eV": 17, "2 eV": 13, "3 eV": 8.8, "5 eV": 4.0}, "plasmonic_quality_−ε1/ε2_at_633_nm": 0.2, "colour_CIELAB": {"L*": 76, "a*": 2, "b*": 7, "C*": 7}, "sunlight_absorbed_by_an_opaque_piece_percent": 47, "daylight_through_a_10_nm_film_percent": 38, "width_of_hyperbolic_range_eV": 0.0, "absorption_of_a_small_sphere_in_water_um2_per_um3": {"400 to 700 nm": 26, "700 to 1350 nm": 7.5}, "mean_interband_ε2_from_800_to_2500_nm": 25}, "ground_state": {"method": "r²SCAN", "program": "dft", "energy_above_hull_meV_per_atom": 71, "magnetic_order": "none"}, "notes_on_the_results": {"notes": ["The free electrons' plasma energy is 2.20 eV (2.7 along c, 2.0 perpendicular to the bc plane and 1.9 along b). The plasmon is given for light polarised in the direction in which the crystal conducts best. That polarisation's ε₁ first rises through zero at 0.98 eV, but with an ε₂ of 17 that is too damped to count as a plasmon. The lowest zero that is sharp, or has little loss, is the plasmon at 9.67 eV.", "For light polarised in the direction in which the crystal conducts best, the ε₂ of the transitions between bands is already over 1 at 0.3 eV, the lowest energy that is looked at, so no onset is given. A clear window, in which it stays under 1 just above the plasmon, is looked for only where the plasmon lies under 5 eV.", "At 633 nm, depending on the polarisation, the reflectance runs from 51 to 56%, a contrast of 5 points.", "The absorption of a small sphere of it in water has no strong, clear peak between 0.5 and 5 eV, but rises to 111 μm² per μm³ by 5 eV. The sphere's plasmon needs ε₁ near −3.5 and a small ε₂.", "From 1.26 eV to 1.92 eV, ε₁ is negative for one polarisation and positive for another, and that is the widest of several such stretches. But to count as hyperbolic it has to be larger in size than ε₂ in both, and no such range is 0.05 eV wide. Within that stretch it comes nearest at 1.68 eV, where ε is −4.5 + 17i at 28° from a and 4.3 + 16i at 15° from c."]}, "run_times": {"this_property": ["r²SCAN single point with independent-particle optics (11 atoms, 200 k-points, 100-point k-mesh for the optics, 204 bands, k·p interpolation between the k-points): 92 s on 16 vCPUs (Intel Xeon)."]}}